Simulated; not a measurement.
{"formula": "Sn2GeF6", "space_group": "P-1", "property": "Seebeck coefficient against doping and temperature", "of": {"carriers": "holes"}, "method": {"name": "Boltzmann equation at a constant relaxation time, on r²SCAN's bands with spin–orbit coupling", "program": "The DFT code and BoltzTraP2 26.3.1", "known_error": "In our only tests with gaps over 1 eV in r²SCAN, on three oxides and TiCoSb, whose gaps reach 2.2 eV, it fell short of all 14 measured coefficients, typically by a third."}, "notes": ["BoltzTraP2 interpolated the bands from 456 k-points that symmetry leaves distinct, and misses further points near the edges by about 1 meV.", "Each mass is that of one parabolic band with as many holes and the same conductivity or Seebeck coefficient.", "The values without an axis are for grains of all orientations side by side. In so low a symmetry the axes are the conductivity's principal ones, which are found anew at each doping and temperature.", "While one sign of carrier conducts, the coefficient depends on how the relaxation time changes with energy, and not on its length. The second set of values has scattering in proportion to the density of states, which in doped crystals missed measurements by more, nearly always falling short, and sometimes had the wrong sign.", "The highest power factor is sought among the dopings of 10¹⁷ to 10²¹ per cm³ that give the coefficient the carriers' own sign, and leave the Fermi level within 0.5 eV of the gap.", "Doping only moves the Fermi level in the static crystal's bands, which is crude at 10²¹ per cm³. Phonon drag and polarons are left out, and whether the crystal can be so doped or so heated isn't calculated.", "The remaining notes are on the crystal's structure and ground state.", "The gap of a halide in r²SCAN is typically 25 to 35% too narrow, by our tests."], "values": {"net_doping_per_cm3": [1e+18, 1e+19, 1e+20, 1e+21], "seebeck_coefficient_microvolt_per_K": {"300 K": [644, 446, 251, 77], "600 K": [712, 513, 315, 122], "900 K": [744, 545, 347, 148]}, "seebeck_coefficient_with_scattering_by_density_of_states_microvolt_per_K": {"300 K": [604, 407, 219, 68], "600 K": [692, 494, 298, 114], "900 K": [732, 534, 336, 143]}, "seebeck_coefficient_by_axis_microvolt_per_K": {"best conducting": {"300 K": [644, 445, 250, 73], "600 K": [707, 508, 310, 115], "900 K": [736, 538, 339, 140]}, "second": {"300 K": [647, 449, 254, 74], "600 K": [713, 514, 316, 123], "900 K": [744, 546, 348, 149]}, "third": {"300 K": [638, 440, 251, 103], "600 K": [734, 536, 340, 149], "900 K": [775, 577, 379, 181]}}, "conductivity_over_relaxation_time_1e18_per_ohm_m_s": {"300 K": [0.014, 0.14, 1.3, 12], "600 K": [0.012, 0.12, 1.2, 11], "900 K": [0.011, 0.11, 1.1, 10]}, "conductivity_over_relaxation_time_by_axis_1e18_per_ohm_m_s": {"best conducting": {"300 K": [0.022, 0.22, 2.2, 20], "600 K": [0.02, 0.2, 1.9, 18], "900 K": [0.017, 0.17, 1.7, 16]}, "second": {"300 K": [0.015, 0.15, 1.4, 13], "600 K": [0.013, 0.13, 1.3, 12], "900 K": [0.012, 0.12, 1.2, 11]}, "third": {"300 K": [0.0036, 0.036, 0.34, 3.5], "600 K": [0.0035, 0.035, 0.35, 3.7], "900 K": [0.0036, 0.036, 0.36, 3.7]}}, "fermi_level_below_the_valence_band_top_eV": {"300 K": [-0.13, -0.07, -0.01, 0.1], "600 K": [-0.32, -0.2, -0.07, 0.09], "900 K": [-0.51, -0.34, -0.15, 0.06]}, "conductivity_mass_in_electron_masses": {"300 K": [2.1, 2.1, 2.1, 2.4], "600 K": [2.3, 2.3, 2.3, 2.5], "900 K": [2.5, 2.6, 2.6, 2.8]}, "seebeck_mass_in_electron_masses": {"300 K": [3.2, 3.2, 3.2, 2.6], "600 K": [2.7, 2.7, 2.7, 2.3], "900 K": [2.3, 2.3, 2.3, 2.0]}, "highest_power_factor_over_relaxation_time_1e10_W_per_m_K2_s": {"300 K": 10, "600 K": 19, "900 K": 23}, "doping_at_that_power_factor_per_cm3": {"300 K": 3e+20, "600 K": 5e+20, "900 K": 7e+20}, "seebeck_coefficient_at_that_power_factor_microvolt_per_K": {"300 K": 159, "600 K": 176, "900 K": 182}, "gap_of_these_bands_eV": 3.72}, "structure": {"cell": {"a": 6.992, "b": 7.176, "c": 7.226, "alpha": 86.64, "beta": 85.49, "gamma": 62.11}, "sites": [["Sn", "2i", 0.0809, 0.0355, 0.2592], ["Sn", "2i", 0.4148, 0.3654, 0.2692], ["Ge", "2i", 0.2606, 0.2751, 0.8008], ["F", "2i", 0.1266, 0.3499, 0.2736], ["F", "2i", 0.1751, 1.0119, 0.5245], ["F", "2i", 0.2286, 0.6901, 0.2856], ["F", "2i", 0.3252, 0.442, 0.9493], ["F", "2i", 0.3317, 0.3984, 0.5909], ["F", "2i", 0.4404, 0.9372, 0.1949]], "relaxed_in": "r²SCAN", "starting_structure": "a calculated one from the Alexandria database"}, "ground_state": {"method": "r²SCAN", "program": "dft", "energy_above_hull_meV_per_atom": 34, "magnetic_order": "none"}, "notes_on_the_results": {"notes": ["The bands have a gap of 3.72 eV, against a gap of 3.74 eV without spin–orbit coupling.", "Within 0.3 eV of their top, the valence bands have maxima at a point near k = (0.23, 0.23, −0.03) (2 valleys). Here k is in the reciprocal axes of the conventional cell. Valleys with a barrier of under 15 meV between them count as one."]}, "run_times": {"this_property": ["r²SCAN+SOC single point with band energies, 4 runs (18 atoms, 36 k-points): from 43 s (bands at 126 k-points) to 76 s (bands at 71 k-points) on 16 vCPUs, summing to 3.8 min.", "BoltzTraP2, band interpolation and Boltzmann transport (18 atoms, 10 bands, 456 irreducible k-points): 6 s on 4 vCPUs (Intel Xeon).", "BoltzTraP2, band interpolation and search for valleys (18 atoms, 10 bands, 456 irreducible k-points): 4 s on 4 vCPUs (Intel Xeon).", "Together these used 61 vCPU-minutes."]}}